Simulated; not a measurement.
{"formula": "La5Y5Sc2", "space_group": "C2/m", "property": "a calculation that gave no result", "of": {"calculation": "a calculation of field gradients", "settings": {"element": "Sc", "spin_orbit": false}}, "method": {"name": "a calculation of field gradients, for the crystal as relaxed in r²SCAN", "program": "dft"}, "notes": ["The remaining notes are on the crystal's structure and ground state.", "r²SCAN can give a metal moments that are too large, or that the real one lacks, and can choose the wrong order."], "structure": {"cell": {"a": 15.231, "b": 5.263, "c": 11.365, "beta": 116.59}, "sites": [["La", "2a", 0, 0, 0], ["La", "4i", 0.0794, 0, 0.7515], ["La", "4i", 0.1671, 0, 0.502], ["Y", "2d", 0, 0.5, 0.5], ["Y", "4i", 0.2439, 0, 0.243], ["Y", "4i", 0.3342, 0, 0.9979], ["Sc", "4i", 0.416, 0, 0.7551]], "relaxed_in": "r²SCAN", "starting_structure": "a calculated one from the Alexandria database"}, "ground_state": {"method": "r²SCAN", "program": "dft", "energy_above_hull_meV_per_atom": 68, "magnetic_order": "antiferromagnetic"}, "notes_on_the_results": {"notes": ["The electrons settled in another state when they were calculated again."]}, "run_times": {"this_calculation": ["r²SCAN single point with electric field gradients, 2 runs (24 atoms, spin-polarised): 5.2 min (120 k-points) and 12 min (288 k-points) on 16 vCPUs (AMD EPYC).", "r²SCAN single point with electric field gradients (24 atoms, 120 k-points, spin-polarised): 6.7 min on 32 vCPUs (AMD EPYC).", "Together these used 8.0 vCPU-hours."]}}